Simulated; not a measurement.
{"formula": "AlSb", "space_group": "P6_3mc", "property": "point defect", "of": {"defect": "interstitial Sb"}, "method": {"name": "HSE06 supercell at one k-point, with the atoms held where r²SCAN+rVV10 left them after a search in PBEsol, and corrected for its size", "program": "VASP 6.6.1, with our DFT code for the band gap and the permittivities, and pydefect 0.10.1 for the correction"}, "notes": ["Charges from +1 to −3 were calculated, in a supercell of 48 atoms whose images lie 11.2 Å apart. There, at one mean-value k-point, away from Γ, VASP relaxed 21 defect structures with PBEsol, and then, with r²SCAN+rVV10, the best at each charge that the defect held. A relaxation stops, often at its first step in the second functional, once it is predicted to gain under 4 meV more in the first or 8 meV in the second, and that gain is counted. One that runs out of steps may have up to 50 meV left. The size correction (after Kumagai and Oba) uses a static permittivity of 11.1 to 11.7 by axis.", "Each charge's spin was chosen at a k-point that splits degenerate levels, and in PBEsol unless another came close there, so a higher one may be the true one. Only the nearest neighbours are listed, so longer bonds may be left out.", "The remaining notes are on the crystal's structure and ground state.", "The gap in r²SCAN+rVV10 is typically 20 to 30% too narrow, by our tests.", "With spin–orbit coupling a gap in r²SCAN+rVV10 is usually too narrow, so it needn't be nearer the real one than the gap without."], "structure": {"cell": {"a": 4.339, "c": 7.156}, "sites": [["Al", "2b", "1/3", "2/3", 0], ["Sb", "2b", "1/3", "2/3", 0.3736]], "relaxed_in": "r²SCAN+rVV10", "starting_structure": "a calculated one from the Materials Project"}, "values": {"host_band_gap_eV": 1.64, "stable_charges": [1, 0, -1], "transition_levels": [{"charges": "+1/0", "above_valence_band_eV": 0.38, "below_conduction_band_eV": 1.26}, {"charges": "0/-1", "above_valence_band_eV": 0.89, "below_conduction_band_eV": 0.75}]}, "ground_state": {"method": "r²SCAN+rVV10", "program": "our DFT code", "energy_above_hull_meV_per_atom": 7, "magnetic_order": "none"}, "notes_on_the_results": {"notes": ["VASP then ran HSE06 on four of the defect's structures and on the perfect cell, with the atoms held. Those are the states that were stable in r²SCAN or might become so, and the hybrid hasn't tested any other charge. The valence-band top is the perfect cell's highest level, moved by r²SCAN's step from its k-point to the true top, and the gap of 1.6 eV is HSE06's by our DFT code. These values leave out spin–orbit coupling, which narrows the ground state's gap by 0.22 eV.", "As the Fermi level rises through the gap, the defect's charge goes from +1 to 0, then −1. (+1/0) lies 0.38 eV above the valence-band top and 1.26 eV below the conduction-band bottom. (0/−1) lies 0.89 eV above the valence-band top and 0.75 eV below the conduction-band bottom.", "Counting from the valence-band top, the study from r²SCAN+rVV10's energies, in the same gap, has (+1/0) at 0.33 eV; (0/−1) at 0.85 eV.", "At a charge of −1, it has 3 Al at 2.56 to 2.82 Å and 1 Sb at 2.87 Å, and one Sb atom has moved 1.5 Å away from it. At a charge of 0, with one unpaired electron and 56% of the atoms' spin on two Sb, it has 3 Al at 2.60 to 2.84 Å and 1 Sb at 2.82 Å, and one Sb atom has moved 1.6 Å away from it. At a charge of +1, it has 3 Al at 2.66 to 2.91 Å and 1 Sb at 2.79 Å, and one Sb atom has moved 1.7 Å away from it.", "The remaining notes are on the crystal's structure and ground state.", "The crystal lies 7 meV per atom above another structure of this formula, a measured one (COD 9008832) in space group F-43m."], "on_the_method": {"known_error": "This sort of defect wasn't checked systematically, but donors' levels deeper than 0.1 eV were 0.3 eV from measured ones on average, and anion vacancies' 0.5 eV."}}, "run_times": {"this_property": ["Our DFT code, r²SCAN single point, 2 runs (4 atoms): 5 s (108 k-points) and 6 s (486 k-points) on 4 vCPUs (AMD EPYC).", "Our DFT code, r²SCAN single point with band energies, 3 runs (4 atoms): from 5 s (108 k-points, bands at 23 k-points) to 9 s (196 k-points, bands at 4 k-points) on 4 vCPUs, summing to 22 s.", "Our DFT code, HSE06 single point with band energies (4 atoms, 144 k-points, bands at 1 k-point): 10 s on 16 vCPUs (AMD EPYC).", "Our DFT code, r²SCAN DFPT Γ-point phonons, permittivity and Born charges with their ground state (4 atoms, 245 k-points, 600-point k-mesh for the density and further k-points of its own for the field's response): 1.9 min on 4 vCPUs (Intel Xeon).", "pydefect, finite-size charge corrections, 26 runs: 1 to 3 s each on 4 vCPUs, summing to 62 s.", "Its runs, timed or not, include those on the perfect crystal, and the semilocal search for the defect's structures."]}}